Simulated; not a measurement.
{"material": "A free film of monoclinic (P2₁/c) HfO2 with (-111) faces, 5 layers of cations thick, at its crystal's own lattice, with 4 × (O added as a peroxide) on each face of the cell", "series": ["A free film of monoclinic (P2₁/c) HfO2 with (-111) faces, 5 layers of cations thick, at its crystal's own lattice, with both faces ended alike. What changes is the ending.", "A free film of monoclinic (P2₁/c) HfO2 with (-111) faces, 5 layers of cations thick, at its crystal's own lattice, with n × (O added as a peroxide) on each face of the cell. What changes is the number n.", "A free film of a compound in the phase monoclinic (P2₁/c) with (-111) faces, 5 layers of cations thick, at its crystal's own lattice, with 4 × (O added as a peroxide) on each face of the cell. What changes is the compound.", "A free film of HfO2 with faces that come from the fluorite cube's {111}, 5 layers of cations thick, at its crystal's own lattice, with 4 × (O added as a peroxide) on each face of the cell. What changes is the phase and its face."], "method": "Plane-wave PAW DFT in VASP 6.6.1, with static nuclei and a 600 eV cutoff, on a neutral periodic film of Hf20O48 with 14 Å of vacuum and a dipole correction. It was cut from the crystal's r²SCAN+rVV10 structure (indexed on a cell of 5.087, 5.183 and 5.249 Å at 90.0°, 99.3° and 90.0°), with a face of 6.693 × 7.262 Å at 63.7°. Energies are on a 1×2 k-mesh that is shifted off Γ. Levels are on a 2×2 one with Γ, which can miss a band's edge, and so are HSE06's energies, as differences from r²SCAN+rVV10's. One-shot HSE06 is HSE06's energy and levels on r²SCAN+rVV10's orbitals, without self-consistency. There is no vibrational energy, substrate or electrode. The learned potential PET-MAD, with an electrostatic term of ours, relaxed 544 arrangements of a face on 1 cut of the crystal, with the inside held, and then 43 whole films. With its steps, r²SCAN+rVV10 relaxed 3 structures, and this is the lowest that keeps the phase. The others ended +0.22 and +0.29 eV from it. No larger cell was searched, and no other phase unless the film fell into it. Every atom was free, with no symmetry. The other functionals' values are single points on that structure and on its crystal's. By our own marks, a film keeps its phase if at most a twentieth of its middle layers' bonds break, as few are new, and as vectors they lie within 0.42 Å of the crystal's on average. A bond that moves by over 1.2 Å counts as broken.", "known_errors": ["We have no measured energy for this sort of ending.", "The crystals' ionisation energies in HSE06, one-shot or self-consistent, against 9 from photoemission on oxides and GaN: 7% off on average (our mark is 10%), and 3 are too large in size; the changes between them are 71% off (mark 50%), and 24 of 27 go the right way. This missed our marks.", "A search with twice the effort, from another seed, found a lower form, by over 0.02 J/m², in 3 of 34 films with an ending or moved ions that keep their phase. The largest gain was 0.09 J/m², or 8% of their mean surface energy.", "The records give the forms so found, but a film with no such start may have missed as much.", "In PBEsol, Quantum ESPRESSO's energies for each area differ from VASP's by 1.1% on average, in 82 of our bare films.", "On average over the 348 of our bare HfO2 films that had both, one-shot HSE06 differs from self-consistent HSE06 by 0.3% in the energy for each area, +0.05 eV (+0.6%) in the ionisation energy and +0.13 eV (+2.5%) in the gap.", "Another code, our DFT code, with its own PAW files, puts the polar, antipolar and tetragonal crystals' r²SCAN+rVV10 energies over the monoclinic's within 2.1 meV per cation of VASP's, and within 3.5%."], "thickness_at_the_crystal's_density_nm": 1.57, "r²SCAN+rVV10_phase": "Of the 50 bonds that its middle has as cut, it has broken 0, and it has made 0 new. As vectors they lie 0.03 Å from the crystal's. The coordination there is 6.8. So it keeps its phase.", "energies": {"about": "The film's energy over that of its crystal and the gases, for the area of its two faces, so it's their mean. The cell takes up 4 O2, as free molecules at 0 K.", "surface_energy_J_per_m2": {"r²SCAN+rVV10": 2.376, "r²SCAN": 2.309, "PBEsol": 1.986, "LDA": 1.737, "one-shot HSE06": 2.399, "spread_as_percent_of_the_main_value": 28}, "the_compound's_usual_phase": "monoclinic (P2₁/c)", "the_film's_energy_over_that_phase's_crystal_and_the_gases_meV_per_cation": {"r²SCAN+rVV10": 646.1, "r²SCAN": 627.8, "PBEsol": 539.8, "LDA": 472.2, "one-shot HSE06": 652.2}, "coverage": "9.18 × (O added as a peroxide) per nm²", "energy_of_the_change_from_the_bare_film_eV": {"for": "each (O added as a peroxide)", "r²SCAN+rVV10": 0.592, "r²SCAN": 0.711, "PBEsol": 0.549, "LDA": 0.231, "one-shot HSE06": 0.862, "methods_agree_on_the_sign": "yes"}}, "r²SCAN+rVV10_stress": {"about": "The film's stress beyond its crystal's, as the mean of its two faces. It's positive where a face would shrink, and x is along the cell's first axis.", "surface_stress_N_per_m": {"xx": -1.57, "yy": -2.29, "xy": 0.15}}, "levels_eV": {"the_top's_vacuum_over_the_bottom's": {"r²SCAN+rVV10": 0.0, "r²SCAN": 0.0, "PBEsol": 0.0, "LDA": 0.0}, "about_the_edges": "Against the vacuum beside each face. The film's own edges are its last filled and first empty levels, wherever in the film they lie. The crystal's edges are those of the bulk, placed by the mean potential at the middle layers' cations, so they leave out surface states and confinement.", "the_film's_own_edges": {"r²SCAN+rVV10": {"top": {"ionisation_energy": 7.45, "electron_affinity": 4.69}, "bottom": {"ionisation_energy": 7.44, "electron_affinity": 4.69}, "gap": 2.76}, "one-shot HSE06": {"top": {"ionisation_energy": 8.35, "electron_affinity": 3.86}, "bottom": {"ionisation_energy": 8.34, "electron_affinity": 3.86}, "gap": 4.48}}, "the_crystal's_edges": {"r²SCAN+rVV10": {"top": {"ionisation_energy": 8.95, "electron_affinity": 4.4}, "bottom": {"ionisation_energy": 8.95, "electron_affinity": 4.39}, "gap": 4.56}, "one-shot HSE06": {"top": {"ionisation_energy": 9.69, "electron_affinity": 3.94}, "bottom": {"ionisation_energy": 9.68, "electron_affinity": 3.93}, "gap": 5.75}}, "change_in_the_crystal's_ionisation_energy_from_the_bare_film_as_the_faces'_mean": {"r²SCAN+rVV10": 1.67, "one-shot HSE06": 1.67, "methods_agree_on_the_sign": "yes"}, "a_triplet's_energy_over_this_state_in_r²SCAN+rVV10": "about 3.3. "}, "r²SCAN+rVV10_structure": {"about": "Coordinations are Hoppe's effective ones, with their weighted bond lengths. An anion's charge is Bader's, with its hydrogens'. A face's anions are those down to 1.2 Å under its outer layer of cations.", "space_group_within_0.05_A": "P-1", "its_cut_leaves_two_like_faces": true, "the_crystal": {"coordination": 6.8, "bond_A": 2.125, "bader_charge_e": 2.65, "anions": ["4 O on 3 cations at 2.08 Å, -1.30 e", "4 O on 4 cations at 2.19 Å, -1.35 e"]}, "layers_of_cations_from_the_top": {"coordination": [7.5, 6.8, 6.8, 6.8, 7.5], "bond_A": [2.134, 2.126, 2.127, 2.126, 2.134], "bader_charge_e": [2.62, 2.65, 2.66, 2.65, 2.62]}, "spacings_between_them_A": [3.151, 3.128, 3.129, 3.151], "their_changes_from_the_crystal's_percent": [0.5, -0.2, -0.2, 0.5], "each_face's_anions_and_any_foreign_ones_inside": {"top": ["1 O on 3 cations at 2.06 Å, -1.28 e", "2 O on 4 cations at 2.20 Å, -1.34 e", "2 O of a peroxide on 1 cation at 2.01 Å, -0.50 e", "2 O of a peroxide on 2 cations at 2.15 Å, -0.65 e", "4 O of a peroxide on 3 cations at 2.21 Å, -0.73 e"], "bottom": ["1 O on 3 cations at 2.06 Å, -1.28 e", "2 O on 4 cations at 2.20 Å, -1.34 e", "2 O of a peroxide on 1 cation at 2.01 Å, -0.50 e", "2 O of a peroxide on 2 cations at 2.15 Å, -0.65 e", "4 O of a peroxide on 3 cations at 2.21 Å, -0.73 e"]}, "cell_A": [[6.693, 0.0, 0.0], [3.221, 6.509, 0.0], [0.0, 0.0, 30.9]], "fractional_positions": {"O": "0.6808 0.1863 0.7739; 0.0445 0.5041 0.7624; 0.5571 0.9002 0.7475; 0.7674 0.2877 0.7436; 0.1595 0.3339 0.7318; 0.1268 0.9209 0.7272; 0.7194 0.8921 0.7141; 0.3802 0.5358 0.7108; 0.7977 0.5411 0.6824; 0.1008 0.8872 0.6800; 0.3363 0.0773 0.6746; 0.6995 0.2050 0.6631; 0.1055 0.5711 0.6408; 0.4589 0.7149 0.6288; 0.0052 0.2440 0.6214; 0.6951 0.8903 0.6111; 0.4166 0.2619 0.5911; 0.1015 0.9090 0.5812; 0.6568 0.4369 0.5730; 0.0095 0.5702 0.5606; 0.4081 0.9482 0.5403; 0.7609 0.0792 0.5282; 0.3170 0.6066 0.5206; 0.0021 0.2544 0.5093; 0.7231 0.6258 0.4907; 0.4082 0.2736 0.4794; 0.9643 0.8010 0.4718; 0.3172 0.9320 0.4597; 0.7155 0.3101 0.4394; 0.0683 0.4433 0.4269; 0.6237 0.9713 0.4188; 0.3084 0.6183 0.4089; 0.0299 0.9899 0.3889; 0.7198 0.6363 0.3786; 0.2661 0.1654 0.3711; 0.6195 0.3091 0.3591; 0.0254 0.6753 0.3368; 0.3887 0.8029 0.3254; 0.6241 0.9932 0.3200; 0.9273 0.3392 0.3176; 0.3448 0.3444 0.2891; 0.0056 0.9883 0.2859; 0.5983 0.9593 0.2728; 0.5654 0.5463 0.2681; 0.9576 0.5923 0.2564; 0.1680 0.9800 0.2525; 0.6804 0.3761 0.2375; 0.0437 0.6943 0.2261", "Hf": "0.5153 0.2149 0.7188; 0.0402 0.6450 0.7057; 0.4645 0.7624 0.6968; 0.9791 0.2159 0.6915; 0.8168 0.5761 0.6116; 0.3370 0.0289 0.6046; 0.7703 0.1279 0.5989; 0.2975 0.5748 0.5899; 0.1214 0.9415 0.5112; 0.6461 0.3883 0.5033; 0.0791 0.4919 0.4967; 0.6039 0.9387 0.4888; 0.4276 0.3054 0.4101; 0.9548 0.7523 0.4011; 0.3881 0.8513 0.3954; 0.9082 0.3041 0.3884; 0.7457 0.6644 0.3085; 0.2604 0.1178 0.3031; 0.6848 0.2353 0.2942; 0.2096 0.6654 0.2812"}}, "run_times": ["a crystal's r²SCAN+rVV10 relaxation in VASP, with steps from PET-MAD (12 atoms): 473 s on 16 vCPUs (AMD EPYC).", "a search of the faces with the learned potential PET-MAD, 5 runs (60 to 68 atoms): 224 to 455 s each on 16 vCPUs (AMD EPYC, Intel Xeon).", "a film's r²SCAN+rVV10 relaxation in VASP, with steps from PET-MAD, 4 runs (60 to 68 atoms): 847 to 2,043 s each on 16 vCPUs (AMD EPYC, Intel Xeon).", "relaxations with the learned potential PET-MAD, 2 runs (60 to 68 atoms): 37 to 51 s each on 8 vCPUs (AMD EPYC, Intel Xeon).", "a film's single points in VASP, in r²SCAN+rVV10, r²SCAN, PBEsol and the LDA, with Bader's charges by critic2, 2 runs (60 to 68 atoms): 738 to 943 s each on 16 vCPUs (AMD EPYC).", "a film's r²SCAN+rVV10 single point in VASP, as a triplet (68 atoms): 5,309 s on 16 vCPUs (Intel Xeon).", "a film's one-shot HSE06 single point in VASP, after one in r²SCAN+rVV10, 2 runs (60 to 68 atoms): 966 to 1,304 s each on 16 vCPUs (AMD EPYC, Intel Xeon).", "a crystal's single points in VASP, in r²SCAN+rVV10, r²SCAN, PBEsol and the LDA, with Bader's charges by critic2 (12 atoms): 213 s on 8 vCPUs (AMD EPYC).", "a crystal's one-shot HSE06 single point in VASP, after one in r²SCAN+rVV10, 2 runs (12 atoms): 135 to 283 s each on 8 vCPUs (AMD EPYC).", "a crystal's single points in VASP, in r²SCAN+rVV10, r²SCAN, PBEsol and the LDA, with Bader's charges by critic2 (12 atoms): 176 s on 16 vCPUs (AMD EPYC).", "a molecule's r²SCAN+rVV10 relaxation in VASP, with steps from PET-MAD, and its single points in the other functionals (2 atoms): 832 s on 16 vCPUs (AMD EPYC)."]}